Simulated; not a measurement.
{"formula": "Rb2Hg3Br8", "space_group": "C2/m", "property": "relaxed structure and formation energy", "method": {"name": "r²SCAN+rVV10", "program": "dft"}, "notes": ["The values with spin–orbit coupling rest on a further run, with no atom moved. All the others leave it out.", "The hull is built from a list of measured and predicted phases of these elements, in the same method. Most of those were relaxed by a learned potential and then loosely by DFT, which in a few left the potential's cell as it was.", "A label such as Hg1 counts that element's sites, in the structure's order.", "The formation energy is relative to bcc Rb, solid Hg and solid Br₂.", "Our list of phases has no other structure of this formula, so none was compared.", "The gap of a halide in r²SCAN+rVV10 is typically 25 to 35% too narrow, by our tests."], "caution": "Some of these results are doubtful; see the notes after them.", "values": {"formation_energy_eV_per_atom": -0.974, "energy_above_hull_meV_per_atom": 41, "cohesive_energy_eV_per_atom": 2.19, "band_gap_eV": 2.73, "gap_is_direct": false, "least_direct_gap_eV": 2.9, "density_g_per_cm3": 4.98, "volume_Å3_per_atom": 36.21, "magnetic_order": "none", "formation_energy_with_spin_orbit_eV_per_atom": -0.971, "band_gap_with_spin_orbit_eV": 2.7, "least_direct_gap_with_spin_orbit_eV": 2.78, "dimensions_of_bonding": 3, "is_polar": false, "nearest_neighbours_Å": {"Hg–Br": 2.47, "Rb–Br": 3.41}, "neighbours": {"Rb": "8 Br at 3.41 to 3.69 Å [RbBr₈ cube]", "Hg1": "6 Br (2 at 2.47 and 4 at 3.20 Å, the nearest two 180° apart)", "Hg2": "4 Br (2 at 2.54 and 2 at 2.82 Å) [HgBr₄, with angles of 87, 101, 107 and 142°]", "Br1": "1 Hg at 2.47 Å and 2 Rb at 3.64 and 3.69 Å", "Br2": "2 Hg at 2.82 Å (93° apart) and 2 Rb at 3.47 and 3.52 Å", "Br3": "2 Hg at 2.54 and 3.20 Å and 2 Rb at 3.41 and 3.46 Å"}, "lowest_mixture_of_other_formulas": [{"formula": "RbHgBr3", "space_group": "Pnma", "share_of_atoms": 0.769, "formation_energy_eV_per_atom": -1.157, "structure_is_by_analogy": true}, {"formula": "HgBr2", "space_group": "Cmc2_1", "share_of_atoms": 0.231, "formation_energy_eV_per_atom": -0.542, "structure_is_from": "the Materials Project"}], "energy_above_that_mixture_meV_per_atom": 41}, "structure": {"cell": {"a": 15.459, "b": 10.814, "c": 5.91, "beta": 107.62}, "sites": [["Rb", "4i", 0.2684, 0, 1.0068], ["Hg", "2a", 0, 0, 0], ["Hg", "4h", 0, 0.3106, 0.5], ["Br", "4i", 0.1213, 0, 0.3845], ["Br", "4i", 0.3949, 0, 0.6124], ["Br", "8j", 0.1077, 0.2339, 0.8902]], "relaxed_in": "r²SCAN+rVV10", "before_relaxation": {"source": "a calculated one from the Open Quantum Materials Database", "space_group": "C2/m", "cell": {"a": 15.562, "b": 10.816, "c": 6.677, "beta": 107.67}, "sites": [["Rb", "4i", 0.2792, 0, 0.9712], ["Hg", "2a", 0, 0, 0], ["Hg", "4h", 0, 0.3128, 0.5], ["Br", "4i", 0.1393, 0, 0.3077], ["Br", "4i", 0.3898, 0, 0.5886], ["Br", "8j", 0.1046, 0.2271, 0.8481]]}}, "notes_on_the_results": {"notes": ["DFT reaches this structure both by itself and after a learned potential has taken the relaxation's first steps. No distortion of lower symmetry was looked for, except any that an order of spins or orbitals brings, so the crystal may be unstable against one.", "The crystal's relaxation moved far from the starting structure.", "Through its 6 Br, Hg1 shares corners with 4 Hg (Hg–Br–Hg 102°). Through its 4 Br, Hg2 shares an edge with 1 Hg, and corners with 2 Hg (Hg–Br–Hg 102°). That count leaves out Rb.", "No moments survive from a start with parallel spins.", "The band gap is indirect, from the zone-boundary point k = (0, 0, 0.5) to Γ. The least direct gap lies at Γ. Here k is in the reciprocal axes of the conventional cell."], "on_the_method": {"known_error": "On compounds with a large volume per atom in our tests, it missed measured formation enthalpies by 0.06 eV per atom and volumes by 1.7% on average. Its competing phases and elements may have used any of our builds. Put on one zero, their energies agreed within 0.13 meV per atom in nine of ten, but about one magnetic run in fifty ended in another state."}}, "run_times": {"relaxation_and_ground_state": ["The learned potential PET-MAD, first guess at the structure, which DFT may not use (13 atoms): 14 s on 4 vCPUs (Intel Xeon).", "r²SCAN+rVV10 single point, 3 runs (13 atoms): from 10 s (18 k-points) to 18 s (24 k-points, spin-polarised) on 4 vCPUs, summing to 45 s.", "r²SCAN+rVV10 relaxation, 4 runs (13 atoms): from 11 s (24 k-points, 2 steps) to 1.8 min (24 k-points, 9 steps) on 4 vCPUs (AMD EPYC), summing to 2.3 min.", "r²SCAN+rVV10 relaxation (13 atoms, 80 k-points, 2 steps): 9 s on 16 vCPUs (AMD EPYC).", "r²SCAN+rVV10 single point with band energies, 2 runs (13 atoms, 24 k-points): 23 s (bands at 20 k-points) and 74 s (bands at 77 k-points) on 4 vCPUs.", "r²SCAN+rVV10+SOC single point with band energies (13 atoms, 18 k-points, bands at 11 k-points): 9 s on 16 vCPUs (AMD EPYC).", "Together these used 24 vCPU-minutes."]}}